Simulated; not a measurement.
{"step": "CN* → C* + N*", "face": "Rh(211)", "about": "Part of a network of reactions for the thermal atomic layer deposition of Rh on itself. The slab was cut from the crystal at rev-vdW-DF2's lattice (a = 3.811 Å), and is 8.4 Å thick, with its lowest 50% of atoms held. It has (111) terraces three atoms wide, between (100) steps. In rev-vdW-DF2's tests of this slab with Cl, CO and an adatom, a finer k-mesh than the energies' moved an energy of adsorption by up to 0.02 eV (1.3%), a wider cell (where the site was the same) by 0.006 eV (0.4%), and more held layers by 0.03 eV (1.7%), where the percentages are of those energies' mean size. The clean slab has no moment in rev-vdW-DF2, but r²SCAN+rVV10 has a magnetic state that is 2 meV an atom lower, which isn't used.", "method": "Plane-wave PAW DFT in our DFT code. rev-vdW-DF2 made the structures and vibrations, from starts that learned potentials proposed, and r²SCAN+rVV10, optB88-vdW and RPBE are single points on those structures. optB88-vdW is close kin to rev-vdW-DF2, so their agreement shows little, and RPBE has no dispersion, so it binds large fragments too weakly. A star marks what is adsorbed. Each fragment is alone in its cell on a clean face, where a film that grows is crowded and rough. Energies are electronic, with no zero-point energy unless they say so. The slab is Rh72, with its lowest 36 atoms held, in a cell of 1.07 nm² by 22.5 Å, with a dipole correction. Its k-mesh is 2×2 shifted for structures and 3×3 for energies, which are extrapolated from a Gaussian smearing of 0.2 eV. Each energy had a search for lower electronic states. rev-vdW-DF2's also tested for a magnet, and the other methods have spin only where it found one. Wavenumbers are with the slab held still, so by the reduced mass the stretch of a bond to one of its atoms is too low, by up to about half where that atom is much the lighter. Reactants and products are each at their lowest found, and apart, from runs that aren't among those timed here. Atoms count as bonded within 1.22 times the sum of their covalent radii plus 0.1 Å, and hollows of different stacking aren't told apart.", "search": "The learned potential PET-MAD began 18 scans and 40 guesses with the bonds half made, and refined the lowest, which it also tried at 24 other places. Another learned potential climbed from 32 copies of the lowest tops. DFT tried 2 of the lowest paths, and a lower one may exist. Moves between sites and conformers are taken to be faster than the step. One calculator jumped between all these structures, which is the likely cause of any warning on its trajectory's energy.", "known_errors": ["Against 15 barriers of small molecules on Ru, Rh, Ir and NiAl, derived from measurements (three are those of functionals that match molecular beams, one of them RPBE), the mean absolute error was 0.41 eV (46% of the mean size) in rev-vdW-DF2, 0.50 (55%) in r²SCAN+rVV10, 0.35 (39%) in optB88-vdW and 0.16 (18%) in RPBE. On average rev-vdW-DF2 put the 7 from the gas 0.56 eV (77%) too low, the 5 splittings on the surface 0.29 eV (31%) too low and the 3 recombinations 0.28 eV (22%) too high. In rev-vdW-DF2, 29 differences between them of over 0.2 eV (0.87 on average) were 58% off, and 86% had the right sign. So rev-vdW-DF2 missed our pass mark (0.2 eV and 25%, with differences under 50% off and 85% right in sign). RPBE met it. Trends between faces are barely tested. No measured case had a halogen, a precursor or a large ligand, or was on Mo or a silicide.", "A random 162 steps were searched again on PET-MAD alone, about three times as hard and from another seed. In rev-vdW-DF2 its top was over 0.1 eV lower (about 14% of a typical barrier) in 24, and that much higher in 11. Only 10 of the lower ones were converged saddles that lead to the products, and those were at most 0.5 eV lower.", "As a test of the program alone, VASP made r²SCAN+rVV10 single points on the same structures for 1099 steps of smaller fragments without spin. Its barriers differed from our DFT code's by a mean 0.004 eV (0.6% of their mean size), and by at most 0.03."], "outcome": "The top is a saddle that was converged on DFT's forces, with a negative curvature along its mode. DFT relaxations from its two sides gave the structures before and after it. Those could stop at 0.05 eV/Å, so either may be a shelf and no true minimum.", "top_above_the_reactants_eV": {"rev-vdW-DF2": 1.61, "r²SCAN+rVV10": 1.67, "optB88-vdW": 1.62, "RPBE": 1.57, "range": "0.10 eV, 6% of their mean size (0.06 eV without RPBE)"}, "reaction_energy_eV": {"rev-vdW-DF2": -0.06, "r²SCAN+rVV10": -0.15, "optB88-vdW": 0.04, "RPBE": -0.02, "range": "0.19 eV, of values near zero (0.19 eV without RPBE)", "signs": "differ"}, "rates": {"about": "By transition-state theory, at kT/h over the highest in free energy of the top and the two sides, with no tunnelling, diffusion or count of equivalent paths. Where two fragments meet, a constant is per site, and is to be multiplied by both coverages. The adsorbate's atoms vibrate harmonically on a rigid slab, with imaginary modes and those under 50 cm⁻¹ raised to that, which understates the entropy of what is loosely bound.", "°C": [200, 300, 400], "forward": {"rev-vdW-DF2_zero_point_change_to_the_top_eV": -0.04, "rev-vdW-DF2_prefactor_over_the_top_at_300_°C_per_s": "5.4e+12", "log10_rate_constant_per_s": {"rev-vdW-DF2": [-4.0, -1.0, 1.0], "r²SCAN+rVV10": [-4.7, -1.6, 0.6], "optB88-vdW": [-4.0, -1.1, 1.0], "RPBE": [-3.5, -0.7, 1.4], "range": [1.2, 0.9, 0.8], "range_without_RPBE": [0.7, 0.6, 0.4]}}, "backward": {"rev-vdW-DF2_zero_point_change_to_the_top_eV": -0.03, "rev-vdW-DF2_prefactor_over_the_top_at_300_°C_per_s": "7.8e+12", "log10_rate_constant_per_s": {"rev-vdW-DF2": [-4.6, -1.5, 0.7], "r²SCAN+rVV10": [-6.3, -2.9, -0.5], "optB88-vdW": [-3.6, -0.7, 1.4], "RPBE": [-3.7, -0.8, 1.3], "range": [2.7, 2.2, 1.9], "range_without_RPBE": [2.7, 2.2, 1.9]}}}, "in_rev-vdW-DF2": {"apart": {"CN*": "C to 3 Rh; N to 2 Rh", "C*": "C to 5 Rh", "N*": "N to 3 Rh"}, "along_the_path": {"before": {"eV_against_the_top_on_the_structures_mesh": -1.6, "parting_C1–N2_Å": 1.29, "bonded": "C to 3 Rh; N to 2 Rh"}, "top": {"eV_against_the_top_on_the_structures_mesh": 0.0, "parting_C1–N2_Å": 2.11, "bonded": "C to 3 Rh; N to 2 Rh"}, "after": {"eV_against_the_top_on_the_structures_mesh": -0.33, "parting_C1–N2_Å": 3.08, "bonded": "C to 3 Rh; N to 2 Rh"}}, "at_the_top": {"bonds_to_the_slab_Å": {"C1–Rh(s)": [1.92, 1.94, 1.94], "N2–Rh(s)": [1.84, 1.84]}, "bader_charge_e": -0.89, "bader_charges_e": {"C1": -0.3, "N2": -0.58}, "work_function_eV": {"clean": 5.15, "with_it": 5.37}, "d_band_centre_of_the_bonded_atoms_when_clean_eV": -1.76, "largest_move_of_a_slab_atom_Å": 0.17, "wavenumbers_cm-1": "354i 403 459 484 518 566", "structure_Å": "C1 0.00 0.00 -0.06; N2 -1.15 -1.40 1.03; Rh(s) -1.32 0.60 -1.34; Rh(s) 0.85 -1.18 -1.34; Rh(s) 1.17 1.43 -0.56; Rh(s) -0.54 -2.89 0.13; Rh(s) -2.73 -1.11 0.13"}}, "run_times": ["a search for a fragment's poses with the learned potential PET-MAD (74 atoms): 160 s on 16 vCPUs (Intel Xeon).", "a search for a step's saddles with the learned potential PET-MAD (74 atoms): 567 s on 16 vCPUs (Intel Xeon).", "rev-vdW-DF2 search for a saddle and its ends in our DFT code, with the learned potential PET-MAD choosing the steps (74 atoms): 655 s on 16 vCPUs (Intel Xeon).", "rev-vdW-DF2 relaxation of a slab in our DFT code (72 atoms): 34 s on 16 vCPUs (AMD EPYC).", "rev-vdW-DF2 single point on a slab in our DFT code, with a search for lower electronic states, 3 runs (72 to 74 atoms): 15 to 1,161 s each on 16 vCPUs (AMD EPYC, Intel Xeon).", "r²SCAN+rVV10 single point on a slab in our DFT code, with a search for lower electronic states, 2 runs (72 to 74 atoms): 132 to 139 s each on 16 vCPUs (AMD EPYC).", "optB88-vdW single point on a slab in our DFT code, with a search for lower electronic states, 2 runs (72 to 74 atoms): 33 to 55 s each on 16 vCPUs (AMD EPYC).", "RPBE single point on a slab in our DFT code, with a search for lower electronic states, 2 runs (72 to 74 atoms): 38 to 45 s each on 16 vCPUs (AMD EPYC).", "searches for saddles and their ends with a learned potential, and not DFT (74 atoms): 21 s on one shared H100.", "rev-vdW-DF2 force constants of an adsorbate by finite differences in our DFT code (74 atoms): 192 s on 16 vCPUs (AMD EPYC)."]}